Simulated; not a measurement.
{"formula": "K2CaSnSe4", "space_group": "I-42m", "property": "refractive index and optical absorption", "method": {"name": "r²SCAN+rVV10 by independent particles, moved to HSE06's gap, without excitons, local fields, phonons or spin–orbit coupling", "program": "dft", "known_error": "In our tests on 54 crystals with direct gaps over 1.2 eV, it missed the refractive index measured below the gap by 3% on average, while Abbe numbers were about a quarter too high, and absorption near the edge was often only half the measured."}, "notes": ["The onsets share the error of HSE06's gap. In our tests on 150 semiconductors to which it gave 1 to 4 eV, HSE06 missed the measured gap by 0.3 eV on average, and was up to about 1 eV too narrow in ionic ones.", "The remaining notes are on the crystal's structure and ground state.", "The gap in r²SCAN+rVV10 is typically 20 to 30% too narrow, by our tests."], "caution": "Some of these results are doubtful; see the notes after them.", "values": {"refractive_index_at_long_wavelengths": 2.28, "electronic_permittivity": 5.22, "refractive_index_at_589_nm": 2.44, "refractive_index_at_589_nm_by_polarisation": {"across c": 2.41, "along c": 2.52}, "birefringence_at_long_wavelengths": 0.095, "birefringence_at_589_nm": 0.112, "abbe_number": 9.2, "onset_of_direct_absorption_at_1_per_μm_eV": 2.97, "onset_above_band_gap_eV": 0.09, "onset_of_direct_absorption_at_10_per_μm_eV": 3.28, "direct_absorption_at_589_nm_per_μm": 0, "efficiency_of_an_ideal_solar_cell_0.5_μm_thick_by_direct_absorption_percent": 4.8}, "structure": {"cell": {"a": 7.968, "c": 7.231}, "sites": [["K", "4c", 0, 0.5, 0], ["Ca", "2a", 0, 0, 0], ["Sn", "2b", 0, 0, 0.5], ["Se", "8i", 0.1794, 0.1794, 0.2846]], "relaxed_in": "r²SCAN+rVV10", "starting_structure": "a calculated one from the Alexandria database"}, "ground_state": {"method": "r²SCAN+rVV10", "program": "dft", "energy_above_hull_meV_per_atom": 32, "magnetic_order": "none"}, "notes_on_the_results": {"notes": ["Every transition is moved up by 0.49 eV, which makes the least direct gap 2.95 eV, as in HSE06. The band gap in HSE06 is 2.88 eV, and without phonons nothing is absorbed between the two.", "The transition across r²SCAN+rVV10's least direct gap, at Γ, is allowed: its Kane energy 2|p|²/m is 4.11 eV, as a mean over polarisations (6.2 across c and 0.00 along c). That is summed over the 2 transitions within about 0.03 eV of the lowest. Another strong transition lies only 0.10 eV higher, and isn't counted.", "Some polarisation reaches 1 per μm at 2.96 eV, and at 3.06 eV all of them do, a spread of 0.10 eV. By axis, it is first reached at 2.96 eV across c and 3.06 eV along c.", "Up to 10 eV, the mean ε₂, smoothed by 0.1 eV, has peaks of 6.2 at 3.7 eV and 11 at 5.9 eV.", "Sunlight (AM1.5G) offers 2.5 mA/cm² above the band gap of 2.88 eV, of which a film 500 nm thick on a mirror, with no reflection at its front, absorbs 2.0 by direct transitions. With only the radiative loss of a perfect absorber with that gap, a film's efficiency would be 4.8%.", "Spin–orbit coupling, which is left out, narrows the least direct gap by 0.14 eV, and may move the onsets by as much."]}, "run_times": {"this_property": ["HSE06 single point with band energies (8 atoms, 45 k-points, bands at 7 k-points): 21 s on 16 vCPUs (Intel Xeon).", "r²SCAN+rVV10 single point with independent-particle optics (8 atoms, 72 k-points, 36-point k-mesh for the optics, 100 bands, k·p interpolation between the k-points): 58 s on 4 vCPUs (Intel Xeon).", "r²SCAN+rVV10 single point with independent-particle optics (8 atoms, 72 k-points, 1 k-point for the optics, 21 empty bands): 32 s on 4 vCPUs (Intel Xeon).", "Together these used 12 vCPU-minutes."]}}